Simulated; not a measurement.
{"formula": "Mo2CrB2", "space_group": "P4/mbm", "property": "magnetic moments under pressure", "method": {"name": "r²SCAN, from cells of slightly less and more volume with the shape and atoms relaxed, at 0 K", "program": "dft", "known_error": "In our tests of r²SCAN on three strongly magnetic metals, the net moment's fall with pressure was within 12% of the measured one in two of them, but three times too small in YFe₂, and in 29 crystals whose d ln m/d ln V was 1 or more, another meta-GGA found no magnetic order in half, and typically differed by a factor of two in the rest."}, "notes": ["The remaining notes are on the crystal's structure and ground state.", "r²SCAN can give a metal moments that are too large, or that the real one lacks, and can choose the wrong order."], "structure": {"cell": {"a": 5.829, "c": 3.107}, "sites": [["Mo", "4g", 0.1775, 0.6775, 0], ["Cr", "2b", 0, 0, 0.5], ["B", "4h", 0.3866, 0.8866, 0.5]], "relaxed_in": "r²SCAN", "starting_structure": "a calculated one from the Materials Project"}, "values": {"log_moment_slope_with_log_volume": 7.05, "hydrostatic_bulk_modulus_GPa": 288}, "ground_state": {"method": "r²SCAN", "program": "dft", "energy_above_hull_meV_per_atom": 0, "magnetic_order": "antiferromagnetic"}, "notes_on_the_results": {"notes": ["With 2% less and more volume (steps of 0.02 in ln V), and the shape and atoms relaxed, in the same magnetic order, the pressure changes by +6.03 and −5.49 GPa, which is a bulk modulus of 288 GPa. Each 1% of volume changes a by 0.35% and c by 0.31%.", "The integral of the spin density's size, which is 0.30 μB per atom, changes by −14.20% when squeezed and by +14.01% when stretched, so d ln m/d ln V is 7.05."]}, "run_times": {"this_property": ["r²SCAN relaxation in a fixed cell, 6 runs (20 atoms, 396 k-points, spin-polarised): from 20 s (1 step) to 2.1 min (2 steps) on 16 vCPUs, summing to 4.8 min."]}}